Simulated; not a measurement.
{"formula": "GeTe", "space_group": "R3m", "property": "the elastic constants, and the bulk, shear and Young's moduli, in a hybrid", "method": {"name": "small strains in a hybrid, starting from the crystal as relaxed in r²SCANh", "program": "dft", "run_in": "r²SCANh", "as_run": ["The DFT code strained the relaxed crystal in r²SCANh. Its stresses are corrected for a coarse k-mesh by runs of r²SCAN."], "by_quantity": ["bulk modulus: r²SCANh, Hill's mean"], "in_general": "The crystal is strained slightly along each independent direction, in the hybrid that relaxed it and its own magnetic order. Each cell's atoms are relaxed on a coarse k-mesh, and r²SCAN's change of stress on a fine one corrects for that, except in a magnetic or correlated insulator, or where a strain nearly closes r²SCAN's gap. The moduli are Hill's means at 0 K. The DFT code relaxes the crystal and each strained cell's atoms, and gives the stresses. Our own scripts combine them and fit the constants."}, "notes": ["The DFT code strained the relaxed crystal in r²SCANh. Its stresses are corrected for a coarse k-mesh by runs of r²SCAN."], "caution": "Some of these results are doubtful; see the notes after them.", "structure": {"cell": {"a": 4.172, "c": 11.194}, "sites": [["Ge", "3a", 0, 0, 0], ["Te", "3a", 0, 0, 0.4609]], "relaxed_in": "r²SCANh", "starting_structure": "a calculated one from the Materials Project"}, "values": {"bulk_modulus_in_GPa": 32, "shear_modulus_in_GPa": 24, "Young's_modulus_in_GPa": 57}, "notes_on_the_results": {"notes": ["Elastic constants in GPa (atoms relaxed under strains of about 1%, x along a and y in the plane of a and b): C₁₁ = 91.8, C₁₂ = 20.7, C₁₃ = 18.4, C₃₃ = 29.2, C₄₄ = 27.9, C₁₄ = −17.2.", "A polycrystal, by Hill's mean: bulk modulus 31.6 GPa, shear modulus 23.7 GPa, Young's modulus 56.8 GPa, Poisson's ratio 0.20. The crystal is so anisotropic that the mean is only a rough guide, since Reuss's and Voigt's bounds put the bulk modulus between 26.8 and 36.4 GPa and the shear modulus between 18.7 and 28.6 GPa.", "Held at r²SCANh's lattice and not its own, and with its atoms relaxed, r²SCAN gives a bulk modulus of 30.2 GPa and a shear modulus of 22.9 GPa."]}, "run_times": {"this_calculation": ["r²SCAN relaxation in a fixed cell for the elastic constants, 5 runs (2 atoms, 1,024 k-points, 4 steps): 9 to 34 s each on 4 vCPUs, summing to 1.8 min.", "r²SCANh relaxation in a fixed cell for the elastic constants, 4 runs (2 atoms, 196 k-points): from 8 s (3 steps) to 22 s (1 step) on 16 vCPUs, summing to 50 s.", "r²SCAN single point for the elastic constants, 8 runs (2 atoms): from 3 s (196 k-points) to 7 s (1,024 k-points) on 4 vCPUs (AMD EPYC), summing to 41 s.", "Together these used 23 vCPU-minutes."]}}